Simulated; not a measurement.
{"property": "XPS core-level shifts at a defect", "host": "4H-SiC", "formula": "SiC", "space_group": "P6_3mc", "defect": "a vacancy of C", "symbol": "v_C(+2)", "charge": 2, "series": ["Core-level shifts of the host's atoms around native defects in 4H-SiC"], "method": "Every value is calculated by DFT, and not measured, in the plane-wave PAW program VASP 6.6.1. The cell has 160 sites, on a lattice from r²SCAN in our DFT code, with one mean-value k-point, a cutoff of 410 eV and the PAW files C and Si_GW. The start is the lowest state of this charge in an earlier search of many sites, shapes and spins, in r²SCAN and HSE06. Its relaxation is in the meta-GGA r²SCAN, as a closed shell. That state's bonds, charges and core levels are used to choose at most three atoms, within 5.5 Å of the defect. On that structure, r²SCAN, the screened hybrid HSE06 and the GGA PBEsol give each one's binding energy as the difference of two total energies (ΔSCF), without and with a whole core hole. Its electron leaves the cell, the valence electrons relax, and the atoms and the other core electrons are held. The hole has no spin, and there is no spin–orbit coupling. Such an energy holds a constant of the PAW file, so only its shift is given, from a reference in the same supercell. Our own code aligns each cell with the perfect one by its far atoms' core levels, and takes out the potential of a charged defect's images, as Kumagai and Oba's point charges (Phys. Rev. B 89, 195205) in the crystal's calculated static permittivity. Bader charges are from critic2, with the smooth valence density summed in the whole density's basins, so they can differ from all-electron ones. The warm-ups start from neutral atoms' density, which in a charged cell draws a harmless warning from VASP's mixer (BRMIX).", "definitions": "A positive shift is to a higher binding energy. It's that between two peaks of one sample, with one Fermi level, in the limit of few defects. A defect that moves the Fermi level also moves all the peaks together, which isn't counted. A charged defect's own potential is counted, with no screening by free carriers or by a nearby defect of the other sign. The initial-state part is from the Kohn–Sham core level in the ground state, and the screening part is the rest, which is negative where the electrons screen the hole better than at the reference. The final state is the one that an SCF with a closed shell reached, and there are no satellites, widths or intensities. Few atoms lie beside a dilute defect, so a shift doesn't show that its peak could be seen. A small v is a vacancy.", "lab_check": "This method missed its lab check, whose mark was a mean miss of 25%. On 36 shifts of a host's atom with one or two known bonds changed, r²SCAN's mean miss was 0.63 eV, or 56% of the measured shifts' mean size (59% in HSE06 and 52% in PBEsol). Of the 34 that were measured at 0.3 eV or more, it gave 33 the right sign and 1 almost no shift, but it gave the smaller shift of Si–H in silicon the wrong sign. All are lines of O, C, Si, Ge or As, so no metal's line was checked, and none was measured at a lone defect in a bulk crystal. They are of the same bond at a surface, at an interface or in a film, where its strain, screening and charge differ. Our shift was too large in 13 of the 14 where our defect was charged (mostly O–H), and too small in 15 of the 22 where it was neutral. On 6 shifts between two forms of a guest, mostly in heavily doped or implanted samples, r²SCAN's mean miss was 2.55 eV (89%), with every sign right. Most of that miss is from two shifts in SiO₂ between forms of opposite charge, which it made about 2.5 times too large.", "known_error": "In our tests in r²SCAN, a cell about twice as large moved 35 shifts at 16 charged defects by a mean 0.02 eV (1.5% of their mean size) and at most 0.08, and 12 shifts at 6 neutral ones by a mean 0.04 eV (6%) and at most 0.15, at a deep defect in silicon. A cutoff of 600 eV with harder PAW files for the light elements moved 20 shifts by a mean 0.01 eV (0.7%). Like atoms' core levels in the perfect cells differ by up to 0.04 eV, and mostly by under 0.01, so a shift of under 0.1 eV means little. Searching 61 defects again, with three times the random moves, found a lower state at 7 of their 183 stable charges (4%).", "notes": ["Any electrons in the empty site are counted in its neighbours' Bader charges, and can be shared out unevenly among like atoms, so only their sum is reliable.", "In our tests on a few gas molecules, the frozen core of this PAW file for Si made Si 2p shifts about 10% larger than all-electron ΔSCF's in PySCF with bonds to F or Cl, and about 20% with bonds to O."], "lines": [{"line": "Si 2p", "atom": "Si1", "which": "the Si whose bonds the defect changes most, or one of several such, which is on or near a site of its own, 2.0 Å from the nearest part of the defect", "neighbours_in_r²SCAN": "3 C at 1.85 Å", "Bader_charge_in_r²SCAN_e": 2.22, "against": "the line of Si on the same kind of site in the perfect crystal", "shift_eV": {"r²SCAN": 0.93, "HSE06": 1.04, "PBEsol": 0.92}, "shift_from_the_mean_line_of_all_its_sites_eV": {"r²SCAN": 0.95, "HSE06": 1.06, "PBEsol": 0.94}, "agreement_between_methods": "The three methods agree on the sign. They span 0.12 eV, or 12% of their mean size.", "parts_in_r²SCAN_eV": {"initial_state": 1.38, "screening": -0.45}, "alignment_and_images_included_in_r²SCAN_eV": 0.6, "reference_sites_in_r²SCAN": [{"share": 0.5, "neighbours": "4 C at 1.88 to 1.89 Å", "Bader_charge_e": 2.74, "shift_from_the_mean_eV": -0.02}, {"is_this_atom's": true, "share": 0.5, "neighbours": "4 C at 1.89 to 1.90 Å", "Bader_charge_e": 2.73, "shift_from_the_mean_eV": 0.02}]}, {"line": "C 1s", "atom": "C9", "which": "of the C at and around the defect, the one with the largest initial-state shift, which is on or near a site of its own, 3.1 Å from the nearest part of the defect", "neighbours_in_r²SCAN": "4 Si at 1.85 to 1.92 Å", "Bader_charge_in_r²SCAN_e": -2.7, "against": "the line of C on the same kind of site in the perfect crystal", "shift_eV": {"r²SCAN": 0.95, "HSE06": 0.97, "PBEsol": 0.93}, "shift_from_the_mean_line_of_all_its_sites_eV": {"r²SCAN": 0.98, "HSE06": 0.99, "PBEsol": 0.95}, "agreement_between_methods": "The three methods agree on the sign. They span 0.04 eV, or 4% of their mean size.", "parts_in_r²SCAN_eV": {"initial_state": 1.06, "screening": -0.11}, "alignment_and_images_included_in_r²SCAN_eV": 0.57, "reference_sites_in_r²SCAN": [{"share": 0.5, "neighbours": "4 Si at 1.88 to 1.90 Å", "Bader_charge_e": -2.73, "shift_from_the_mean_eV": -0.03}, {"is_this_atom's": true, "share": 0.5, "neighbours": "4 Si at 1.89 Å", "Bader_charge_e": -2.73, "shift_from_the_mean_eV": 0.03}]}], "structure_in_r²SCAN": {"shape": "A 4-fold site of C is empty. The empty site of C is of kind 2 of 2, which has 4 Si at 1.89 Å in the perfect crystal.", "largest_force_eV_per_Å": 0.03, "triplet_above_the_closed_shell_at_this_structure_and_k_point_eV": 2.29, "nearest_and_most_shifted_atoms": {"columns": "atom, x, y and z (Å from the defect's middle), Bader charge (e), and initial-state shift (eV; C 1s and Si 2p) from its own site in the perfect crystal, or for one of the defect's own atoms from its reference", "rows": ["Si1 -1.627 0.940 0.673 +2.22 +1.38", "Si2 0.001 -1.881 0.672 +2.22 +1.37", "Si3 1.631 0.941 0.673 +2.23 +1.39", "Si4 -0.001 0.000 -2.075 +2.36 +1.48", "C5 3.064 -0.010 -0.008 -2.70 +1.02", "C6 -3.064 -0.009 -0.008 -2.70 +1.02", "C7 1.525 2.659 -0.009 -2.70 +1.02", "C8 -1.539 -2.650 -0.007 -2.70 +1.01", "C9 -1.523 2.661 -0.007 -2.70 +1.06", "C10 1.542 -2.651 -0.010 -2.70 +1.06", "C11 1.545 -0.891 -2.503 -2.71 +1.04", "C12 -1.546 -0.892 -2.503 -2.71 +1.04", "C13 -0.001 1.784 -2.504 -2.71 +1.04", "C14 -1.533 0.885 2.525 -2.70 +1.02", "C15 0.002 -1.772 2.524 -2.70 +1.02", "C16 1.535 0.885 2.525 -2.70 +1.02"]}, "primitive_cell_Å": ["3.0779 0.0000 0.0000", "-1.5390 2.6655 0.0000", "0.0000 0.0000 10.0772"], "supercell_matrix": [[0, 4, 0], [2, -1, -1], [-5, -2, 0]], "nearest_image_Å": 12.3}, "run_times": ["r²SCAN relaxation in VASP, with core levels and a triplet's single point (159 atoms): 473 s on 16 vCPUs (Intel Xeon).", "r²SCAN relaxation of the perfect cell in VASP, with core levels and Bader charges (160 atoms): 369 s on 16 vCPUs (AMD EPYC).", "r²SCAN single point in VASP, and its Bader charges in critic2, 2 runs (159 to 160 atoms): 188 to 228 s each on 16 vCPUs (AMD EPYC).", "r²SCAN single points without a core hole and with each, in VASP, from a semilocal warm-up, 3 runs (159 to 160 atoms): 379 to 752 s each on 16 vCPUs (AMD EPYC).", "HSE06 single point without a core hole, in VASP, from a semilocal warm-up, 2 runs (159 to 160 atoms): 651 to 736 s each on 16 vCPUs (AMD EPYC).", "HSE06 single point with a core hole, in VASP, from a semilocal warm-up, 6 runs (159 to 160 atoms): 397 to 755 s each on 16 vCPUs (AMD EPYC).", "PBEsol single points without a core hole and with each, in VASP, from a semilocal warm-up, 3 runs (159 to 160 atoms): 191 to 397 s each on 16 vCPUs (AMD EPYC).", "PBEsol single point without a core hole, in VASP, from a semilocal warm-up (160 atoms): 72 s on 16 vCPUs (AMD EPYC)."]}